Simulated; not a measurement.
{"formula": "SrCaNF", "space_group": "R3m", "property": "point defect", "of": {"defect": "Li on Ca's site"}, "method": {"name": "r²SCAN supercell at one k-point, searched from several starting structures in PBEsol, corrected for its size, and set against HSE06's band edges", "program": "VASP 6.6.1, with our DFT code for the band edges and the permittivity, and pydefect 0.10.1 for the correction", "known_error": "Twenty-four acceptors' levels were 0.26 eV from measured ones on average, and mostly too deep, and localised holes were up to 0.8 eV too deep; formation energies were 0.5 eV off for Schottky and Frenkel pairs, nearly all in halides, and a like calculation of neutral oxygen vacancies was 0.8 eV off."}, "notes": ["Charges from +1 to −1 were calculated, in a supercell of 48 atoms whose images lie 9.6 Å apart. There, at one mean-value k-point, away from Γ, VASP relaxed eight defect structures with PBEsol, and then, with r²SCAN, the best at each charge that the defect held. A relaxation stops, often at its first step in the second functional, once it is predicted to gain under 4 meV more in the first or 8 meV in the second, and that gain is counted. One that runs out of steps may have up to 50 meV left. The size correction (after Kumagai and Oba) uses a static permittivity of 12 to 22 by axis.", "The remaining notes are on the crystal's structure and ground state.", "The gap in r²SCAN is typically 20 to 30% too narrow, by our tests."], "caution": "Some of these results are doubtful; see the notes after them.", "values": {"host_band_gap_eV": 2.85, "stable_charges": [0, -1], "further_charges_may_be_stable": true, "transition_levels": [{"charges": "0/-1", "above_valence_band_eV": 0.78, "below_conduction_band_eV": 2.07, "kind": "hole localised at the defect"}], "formation_energy_with_fermi_level_at_valence_band_top_eV": {"0": 1.69, "-1": 2.47}, "formation_energy_with_fermi_level_in_mid_gap_eV": 1.04, "growth_for_these_energies": {"favours_the_defect": "most", "chemical_potentials_from_elements_at_0_K_eV": {"Li": -0.31, "Ca": -0.98}, "in_equilibrium_with": ["the phases into which the crystal would decompose, in its place", "N₂ gas at 1000 K and 1 bar", "solid Ca₂NF from the Materials Project", "solid Sr₂NF (structure by analogy)", "solid SrF₂ from the Materials Project", "solid LiCaN from the Materials Project"]}, "unpaired_electrons": {"0": 1, "-1": 0}, "capture_of_a_carrier": {"charge_before": 0, "captures": "electron", "zero_phonon_line_eV": 2.07, "relaxation_energy_eV": 0.62, "mean_phonon_energy_meV": 44, "huang_rhys_factor": 14.0, "classical_barrier_to_nonradiative_capture_eV": 0.84, "emission_peak_if_radiative_eV": 1.45, "emission_width_at_300_K_eV": 0.47}}, "structure": {"cell": {"a": 3.644, "c": 17.791}, "sites": [["Sr", "3a", 0, 0, 0], ["Ca", "3a", 0, 0, 0.4805], ["N", "3a", 0, 0, 0.7462], ["F", "3a", 0, 0, 0.2378]], "relaxed_in": "r²SCAN", "starting_structure": "a calculated one from the Open Quantum Materials Database"}, "ground_state": {"method": "r²SCAN", "program": "our DFT code", "energy_above_hull_meV_per_atom": 21, "magnetic_order": "none"}, "notes_on_the_results": {"notes": ["Aligned by the mean electrostatic potential, HSE06's valence-band top lies 0.52 eV below r²SCAN's, and its conduction-band bottom 0.12 eV above r²SCAN's, whose gap is 2.21 eV with the supercell's settings. Unless it is said below, a deep level stays put while those edges move, so its depth changes by that edge's shift.", "At the level (0/−1) the hole is localised on a single N (one with 2 Ca, 1 Li and 3 Sr neighbours). Its energy is taken from the orbital that it empties, in the distorted cell with that orbital filled, since r²SCAN would spread it out, and moves with the valence-band top from r²SCAN to HSE06. It isn't known whether the defect can turn positive, since no starting structure put a second hole into the first one's distortion.", "At a charge of −1, it has 3 N at 2.22 to 2.27 Å, where Ca had 3 N at 2.42 Å and 3 F at 2.65 Å (of which 3 F are now 3.19 to 3.23 Å away), and lies 0.5 Å off the site. At a charge of 0 the defect has the localised hole. 52% of its orbital is on one N, with 16% on another N nearby. The first N's bond to Li, of 2.25 Å, lengthens by 0.13 Å, its 2 bonds to Ca, of 2.41 Å, lengthen by 0.07 Å, and its 3 bonds to Sr, of 2.50 Å, lengthen by 0.05 Å.", "These energies put the crystal 21 meV per atom above its competing phases of other formulas, which is within the functional's error, so it is taken as level with them, which narrows the chemical potentials' range or fixes them.", "At a charge of 0 the defect can capture an electron from the conduction-band bottom, which frees 2.07 eV. The atoms then move, by 1.6 amu^½ Å in mass-weighted distance, and give 0.62 eV to phonons, so the emission peaks at 1.45 eV. Of that relaxation, 0.34 eV is the correction for the cell's size, mostly for the ions' polarisation beyond it. The motion and its forces are only those within the cell. By the forces that set off that motion, the phonons' mean energy is 44 meV, and so the Huang–Rhys factor is 14. That makes the band 0.39 eV wide at half its height in the cold, and 0.47 eV at 300 K. The two states' parabolas cross 0.84 eV up, which is the classical barrier to capture without light. Any error in HSE06's gap passes into these energies. Stiff modes rule the phonons' mean energy, so the Huang–Rhys factor is a lower bound. In our tests in GaN, this method's emission peaks were 0.15 to 0.9 eV too low.", "By this method a hole also traps itself in the perfect crystal, by 0.49 eV, so no more than the rest of its depth binds it to the defect.", "F₂ and N₂ are taken as no richer than at 1000 K and 1 bar, and all else is at 0 K. With the Fermi level less than 0.38 eV below the conduction-band bottom its energy is below zero, so it would form until it had pushed the Fermi level back.", "Only the nearest neighbours are listed, so longer bonds may be left out. HSE06 often makes so wide a gap too narrow, by a few tenths of an eV or, in the widest, by over 2 eV, so levels may lie further from one edge or both than is given, and one just inside the true gap may be missed. The edges' error also passes into the formation energies of charged states, and of those with a shallow or localised carrier."]}, "run_times": {"this_property": ["Our DFT code, r²SCAN single point (4 atoms, 196 k-points): 6 s on 4 vCPUs (Intel Xeon).", "Our DFT code, HSE06 single point with band energies (4 atoms, 196 k-points, bands at 2 k-points): 16 s on 16 vCPUs (AMD EPYC).", "Our DFT code, r²SCAN single point with band energies (4 atoms, 256 k-points, bands at 4 k-points): 6 s on 4 vCPUs (Intel Xeon).", "Our DFT code, r²SCAN DFPT Γ-point phonons, permittivity and Born charges with their ground state (4 atoms, 242 k-points, further k-points of its own for the field's response): 27 s on 4 vCPUs (Intel Xeon).", "pydefect, finite-size charge corrections, 11 runs: 1 to 3 s each on 4 vCPUs, summing to 16 s.", "Its runs, timed or not, include those on the perfect crystal, and any on an element, but not those behind its hull of competing phases."]}}